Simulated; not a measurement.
{"formula": "LaPtZn", "space_group": "P-62m", "property": "orbital make-up of the electronic states", "method": {"name": "r²SCAN, with Löwdin's projections of the states", "program": "our DFT code", "known_error": "In our tests on 61 crystals, our DFT code and VASP agreed within 0.05 eV on a centre and 1 point on a share nine times in ten, but another choice of orbitals often changes a share by 10 to 60% of itself, and typically moves a centre by 0.1 eV, or by 0.3 for an early metal's d and 0.7 for a metal's p."}, "notes": ["Our DFT code projects the states on free atoms' orbitals, made orthogonal by Löwdin's method, and our own script averages over energy, so counts and shares are approximate.", "A shell's centre is the mean energy of the middle 80% of its filled states, over all its element's atoms, and its marks are the means around their 10% and 90% points. Its count includes its share of the bonds, so a formally empty shell has one too.", "In our tests against measurement (in arXiv:1505.05245 and arXiv:2007.11150), r²SCAN put the d states of Zn and Cd 1.6 to 3.2 eV too high.", "Energies are from the Fermi level, and states are counted down to −12 eV, or −17 for La 5d and Zn 3d. A shell may have gaps between its marks, so its centre is a mean and needn't be a level. Weight in a distant band can pull a mark far out, and the centre too.", "Densities of states are of both spins, and are converged to about 5%, except beside narrow peaks and in dips. Those at the Fermi level are averaged over about 0.1 eV, so beside a steep edge they take in its tail.", "The rest of the states lies in shells that aren't named, such as most elements' outer s, or in no orbital, as between the atoms. Most metals' empty p shells aren't projected on, so their neighbours' counts and shares take in part of that weight.", "The d shell of La is wide enough to take in part of the neighbours' states, so its weight in the filled states and at the Fermi level can be too high.", "The f shell of La is empty in the free atom, so its count is mixed in from other states, and its weight in the filled states and at the Fermi level depends much on the projection.", "These states are calculated without spin–orbit coupling, which would split Pt 5d."], "caution": "The crystal's structure or ground state is in some doubt; see the notes after the results.", "structure": {"cell": {"a": 7.457, "c": 4.066}, "sites": [["La", "3f", 0.4124, 0, 0], ["Pt", "1a", 0, 0, 0], ["Pt", "2d", "1/3", "2/3", 0.5], ["Zn", "3g", 0.7692, 0, 0.5]], "relaxed_in": "r²SCAN", "starting_structure": "a calculated one from the Open Quantum Materials Database"}, "values": {"filled_shells": {"La 5d": {"electrons_per_atom": 2.4, "centre_eV": -2.71, "lower_mark_eV": -5.4, "upper_mark_eV": -0.3}, "La 4f": {"electrons_per_atom": 0.2, "centre_eV": -2.28, "lower_mark_eV": -4.3, "upper_mark_eV": -0.2}, "Pt 5d": {"electrons_per_atom": 9.0, "centre_eV": -3.46, "lower_mark_eV": -4.5, "upper_mark_eV": -2.6}, "Zn 3d": {"electrons_per_atom": 10.0, "centre_eV": -7.28, "lower_mark_eV": -7.5, "upper_mark_eV": -7.1}}, "states_at_the_fermi_level_per_eV_per_atom": 0.71, "mean_states_per_eV_per_atom_in_ranges_from_the_fermi_level": {"−1.5 to 0 eV": 0.42, "−0.3 to 0 eV": 0.62, "0 to 0.3 eV": 0.66, "0 to 1.5 eV": 0.63}, "shares_at_the_fermi_level_percent": {"La 5d": 48, "Pt 5d": 8, "La 4f": 7, "the rest": 36}, "states_at_the_fermi_level_per_eV_per_atom_of_its_element": {"La 5d": 1.03, "La 4f": 0.15, "Pt 5d": 0.18, "Zn 3d": 0.008}}, "ground_state": {"method": "r²SCAN", "program": "our DFT code", "energy_above_hull_meV_per_atom": 9, "magnetic_order": "none"}, "notes_on_the_results": {"notes": ["Within 1.5 eV of the Fermi level the density of states, per eV and atom and averaged over about 0.1 eV, is highest (0.79) at +1.30 eV. It stays above half of that from −0.62 to +1.43 eV. Within 1.5 eV of the Fermi level it is lowest (0.24) at −0.90 eV.", "The remaining notes are on the crystal's structure and ground state.", "The crystal lies 9 meV per atom above another structure of this formula, one built by analogy with a form of CePtZn, in space group Pnma."]}, "run_times": {"this_property": ["Our DFT code, r²SCAN single point with density of states (9 atoms, 324 k-points, 1,600-point k-mesh for the density of states): 27 s on 16 vCPUs (AMD EPYC)."]}}